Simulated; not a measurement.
{"formula": "Zn3Se2S", "space_group": "Cc", "property": "point defect", "of": {"defect": "F on S's site"}, "method": {"name": "HSE06 supercell at one k-point, with the atoms held where r²SCAN left them after a search in PBEsol, and corrected for its size", "program": "VASP 6.6.1, with our DFT code for the band gap and the permittivities, and pydefect 0.10.1 for the correction"}, "notes": ["Charges from +1 to −1 were calculated, in a supercell of 48 atoms whose images lie 10.4 Å apart. There, at one mean-value k-point, away from Γ, VASP relaxed twelve defect structures with PBEsol, and then, with r²SCAN, the best at each charge that the defect held. A relaxation stops, often at its first step in the second functional, once it is predicted to gain under 4 meV more in the first or 8 meV in the second, and that gain is counted. One that runs out of steps may have up to 50 meV left. The size correction (after Kumagai and Oba) uses a static permittivity of 9.2.", "Only the nearest neighbours are listed, so longer bonds may be left out.", "The remaining notes are on the crystal's structure and ground state.", "The gap in r²SCAN is typically 20 to 30% too narrow, by our tests."], "caution": "Some of these results are doubtful; see the notes after them.", "structure": {"cell": {"a": 6.825, "b": 11.823, "c": 6.822, "beta": 109.44}, "sites": [["Zn", "4a", 0, 0.0775, 0], ["Zn", "4a", 0.0034, 0.2432, 0.513], ["Zn", "4a", 0.0186, 0.4165, 0.0135], ["Se", "4a", 0.3817, 0.084, 0.1335], ["Se", "4a", 0.3826, 0.2521, 0.6334], ["S", "4a", 0.3823, 0.4187, 0.1342]], "relaxed_in": "r²SCAN", "starting_structure": "a calculated one from the Alexandria database"}, "values": {"host_band_gap_eV": 2.67, "stable_charges": [1, -1], "transition_levels": [{"charges": "+1/-1", "above_valence_band_eV": 2.23, "below_conduction_band_eV": 0.44}]}, "ground_state": {"method": "r²SCAN", "program": "our DFT code", "energy_above_hull_meV_per_atom": 5, "magnetic_order": "none"}, "notes_on_the_results": {"notes": ["VASP then ran HSE06 on three of the defect's structures and on the perfect cell, with the atoms held. Those are the states that were stable in r²SCAN or might become so, and the hybrid hasn't tested any other charge. The valence-band top is the perfect cell's highest level, moved by r²SCAN's step from its k-point to the true top, and the gap of 2.7 eV is HSE06's by our DFT code.", "As the Fermi level rises through the gap, the defect's charge goes from +1 to −1. (+1/−1) lies 2.23 eV above the valence-band top and 0.44 eV below the conduction-band bottom. It takes more than one electron at once (negative U), and there the charge 0 lies 0.39 eV higher.", "Counting from the valence-band top, the study from r²SCAN's energies, in the same gap, has (+1/−1) at 2.11 eV.", "At a charge of +1, it has 3 Zn at 2.11 to 2.36 Å, where S had 4 Zn at 2.35 Å (of which 1 Zn is now 3.50 Å away), and lies 0.5 Å off the site. At a charge of −1, it has 2 Zn at 1.99 Å, where S had 4 Zn at 2.35 Å (of which 2 Zn are now 2.85 Å away), and lies 1.1 Å off the site, and 2 Zn atoms have moved 0.6 to 0.8 Å towards the defect's site.", "HSE06 often makes so wide a gap too narrow, by a few tenths of an eV or, in the widest, by over 2 eV, so levels may lie further from one edge or both than is given, and one just inside the true gap may be missed."], "on_the_method": {"known_error": "Twenty donors' levels were 0.13 eV from measured ones on average, but the eight deeper than 0.1 eV were 0.3 off and the worst 1.2."}}, "run_times": {"this_property": ["Our DFT code, r²SCAN single point (12 atoms, 36 k-points): 8 s on 4 vCPUs (AMD EPYC 9R45).", "Our DFT code, HSE06 single point with band energies (12 atoms, 36 k-points, bands at 1 k-point): 87 s on 16 vCPUs (AMD EPYC).", "Our DFT code, r²SCAN single point with band energies (12 atoms, 80 k-points, bands at 4 k-points): 19 s on 4 vCPUs (Intel Xeon).", "Our DFT code, r²SCAN DFPT Γ-point phonons, permittivity and Born charges with their ground state (12 atoms, 4×4×4 k-mesh, 6×6×6 k-mesh for the density and further k-points of its own for the field's response): 2.6 min on 16 vCPUs (AMD EPYC).", "pydefect, finite-size charge corrections, 13 runs: 2 to 3 s each on 4 vCPUs, summing to 29 s.", "Its runs, timed or not, include those on the perfect crystal, and the semilocal search for the defect's structures."]}}